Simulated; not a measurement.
{"property": "adsorption energy", "adsorbate": "Si(OEt)4", "adsorbate_name": "tetraethoxysilane", "adsorbate_formula": "C8H20O4Si", "surface": "α-cristobalite SiO₂(101) with 4.9 single silanols per nm²", "series": ["Adsorption of the compounds SiX4 on α-cristobalite SiO₂(101) with 4.9 single silanols per nm², changing the ligands", "Adsorption of the compounds M(OEt)4 on α-cristobalite SiO₂(101) with 4.9 single silanols per nm², changing the central atom M", "Adsorption of Si(OEt)4 on hydroxylated crystalline oxides, changing the oxide", "Adsorption of Si(OEt)4 on hydroxylated SiO₂, changing its form and face", "Adsorption of Si(OEt)4 on the metals, nitrides and oxides that meet in selective deposition, changing the surface", "Adsorption of Si(OEt)4 on α-cristobalite SiO₂(101), changing how the surface is ended"], "definition": "The energy of the slab with one adsorbate, less those of the relaxed clean slab and the free adsorbate, so that a negative one means binding. It has no zero-point, thermal or spin–orbit term.", "method": "Plane-wave PAW DFT, with a dipole correction and Gaussian smearing of 0.01 eV, extrapolated to none. r²SCAN+rVV10 relaxed the slabs at a cutoff of 570 eV with the Γ point. rev-vdW-DF2, RPBE-D3, HSE06-D3 and ωB97M-V are self-consistent single points on those structures, at 510 eV (570 for ωB97M-V). D3 is the dftd3 library's, with zero damping for RPBE and Becke–Johnson damping for HSE06. The free adsorbate is in a box, at Γ, relaxed from a conformer that the learned potential OrbMol chose. The DFT code's cutoffs are the middle of a smooth edge, and its single points have its search for lower electronic states. The slab's runs have no spin, and that with the adsorbate was tested for a magnetic state.", "slab": "The slab was cut from the bulk crystal, with two sheets of tetrahedra. Its lowest layers are held at the bulk's places, and their cut bonds are capped with H. Its top was annealed with the learned potential PET-MAD-S 1.6, and r²SCAN+rVV10 then chose among several forms. Its cell has 64 O, 32 Si and 16 H, and one adsorbate on one side, which is 0.61 per nm².", "search": "The learned potential PET-MAD with D3 and another learned potential proposed poses from 240 starts and 48 further moves. DFT took a few steps in 10 trials, and went on to relax 4. The search was for the whole molecule, and didn't look for its reactions, whose products may lie much lower. Starts were put in contact, so a barrier may lie between the gas and a structure here.", "known_errors": "Against 14 measured energies of small molecules on hydroxylated silica, r²SCAN+rVV10 failed our check. It missed them by 0.51 eV on average (95% of their mean), mostly binding too strongly, and changes between like cases by 0.30 eV (326%). The other methods' errors in the energies were 83% in rev-vdW-DF2, 78% in RPBE-D3, 101% in HSE06-D3 and 93% in ωB97M-V. All but one of those cases set a powder against the best site of a small patch of glass, which has deep hollows and strained Si. They leave out additions across a Si–O bond, by a rule made after the first results. On quartz, the one crystal, r²SCAN+rVV10's error was 5%. None of those adsorbates had Si. In 76 adsorptions of molecules on silicon and, less often, its oxide and nitride, mostly weak ones, the mean differences from our values corrected to CCSD(T) were 8% (0.05 eV) for r²SCAN+rVV10, 10% for rev-vdW-DF2, 12% for ωB97M-V, 15% for RPBE-D3 and 17% for HSE06-D3. In 70 random cases, two searches that were at least as thorough as this one differed by over 0.05 eV in five (by up to 1.2 eV, or about 50%), and in a sixth only one of them found a minimum with the molecule whole. So a lower structure is missed in a few per cent or more. In 25 cases, 1.3 to 2 times the area moved the energy by 0.02 eV on average (1%), and 0.19 at most. In 27 cases on nine crystalline faces, a slab half as thick again moved it by 0.01 eV on average (1%) and 0.08 at most, but on rutile TiO₂(110) the thickness moved it by up to 0.3 eV (12%).", "adsorption_energy_eV": {"r²SCAN+rVV10": -1.34, "rev-vdW-DF2": -1.23, "RPBE-D3": -1.18, "HSE06-D3": -1.39, "ωB97M-V": -1.35}, "agreement": "The 5 functionals agree on the sign. They span 0.21 eV, or 16% of r²SCAN+rVV10's value.", "log10_of_the_desorption_rate_per_s": {"about": "Only an estimate, which takes the binding energy for the barrier. Its prefactor of 1e16 per second is assumed, and could be off by two or three powers of ten. Each 0.1 eV of error in the energy is about another, and r²SCAN+rVV10 mostly binds too strongly, so the true rate is probably higher, and may lie outside the range. A reaction may come first.", "150 °C": {"r²SCAN+rVV10": 0, "range_over_the_functionals": [-1, 2]}, "300 °C": {"r²SCAN+rVV10": 4, "range_over_the_functionals": [4, 6]}}, "in_r²SCAN+rVV10": {"geometry": {"about": "A bond here is a distance within 0.4 Å of the sum of two covalent radii, or 0.3 Å with H.", "binding": "No atom of it is within bonding distance of the surface. It accepts 3 hydrogen bonds.", "hydrogen_bonds_ang": [{"surface O–H···O": 1.73}, {"surface O–H···O": 1.74}, {"surface O–H···O": 2.08}], "height_of_its_lowest_O_over_the_outermost_O_ang": 1.02, "its_most_changed_bonds_free_and_adsorbed_ang": {"C–O": [[1.427, 1.449], [1.427, 1.448], [1.427, 1.448], [1.427, 1.433]]}, "largest_move_in_the_slab_but_for_H_ang": {"O": 0.39}, "shortest_distance_to_its_periodic_images_ang": 5.05}, "parts_of_the_energy_eV": {"straining_the_slab": 0.33, "straining_the_adsorbate": 0.17, "between_its_periodic_images_without_the_slab": -0.01, "joining_the_two_in_those_shapes": -1.83}, "rVV10's_term_within_the_whole_eV": -0.51, "bader_charges_e": {"net_on_the_adsorbate's_atoms": 0.07, "at_its_closest_bonds_before_and_after": {"surface H (which had bonds to 1 O)": [0.62, 0.65], "adsorbate O (which had bonds to 1 C and 1 Si)": [-1.42, -1.42]}}, "dipole_of_the_free_adsorbate_debye": 0.01, "shift_of_the_vacuum_level_on_adsorption_eV": -0.91, "other_relaxed_structures": [{"binding": "No atom of it is within bonding distance of the surface. It accepts 3 hydrogen bonds.", "energy_from_the_same_zero_eV": -1.27}], "structure": {"about": "In Å, from the slab's nearest atom, with z along the outward normal.", "cell_ang": [[12.857, 0.0, 0.0], [-2.052, 12.692, 0.0], [0.0, 0.0, 32.0]], "adsorbate": ["Si 1.13 -2.12 1.60", "C 1.04 -2.22 5.44", "C 0.31 -1.93 4.15", "O 0.88 -2.71 3.09", "H 2.09 -1.93 5.35", "H 0.99 -3.28 5.68", "H 0.60 -1.65 6.26", "H 0.36 -0.86 3.90", "H -0.75 -2.20 4.24", "C 3.78 0.09 3.06", "C 3.53 -1.08 2.14", "O 2.24 -0.93 1.52", "H 4.77 0.00 3.52", "H 3.74 1.02 2.51", "H 3.04 0.12 3.86", "H 4.27 -1.10 1.34", "H 3.57 -2.03 2.68", "C 2.61 -5.46 1.50", "C 1.42 -4.78 0.88", "O 1.68 -3.36 0.72", "H 3.50 -5.31 0.89", "H 2.80 -5.08 2.51", "H 2.43 -6.54 1.56", "H 1.21 -5.17 -0.11", "H 0.52 -4.90 1.49", "C -2.57 -1.08 1.40", "C -1.50 -2.01 0.87", "O -0.20 -1.38 1.02", "H -2.54 -0.13 0.87", "H -3.55 -1.52 1.24", "H -2.43 -0.89 2.47", "H -1.50 -2.97 1.40", "H -1.65 -2.21 -0.19"], "nearest_atoms_of_the_slab": ["H 0.00 0.00 0.00", "H 3.17 -2.96 -0.09", "H 2.92 0.36 0.03", "O -0.37 -3.92 -1.72", "O -5.52 -2.30 -0.27", "O 3.66 0.92 -0.22", "O 3.90 -2.75 -0.71", "O 0.10 0.59 -0.78", "O -1.57 -0.59 -2.57", "O 0.77 -7.22 -2.15", "O 2.14 -3.75 -2.51", "O -2.96 -4.06 -2.14", "O -4.03 -0.71 -1.69", "O 1.75 -8.81 -0.37", "H 6.48 -2.70 -0.09", "O -1.87 -5.62 -0.34", "Si -1.64 -4.92 -1.79", "O 3.35 -7.08 -1.71", "O 0.78 -1.56 -2.21", "Si -0.04 -0.17 -2.21", "H -1.77 -6.58 -0.30", "Si 0.67 -3.11 -2.67", "O 4.51 -4.75 -2.32", "Si 2.08 -8.09 -1.79", "Si -5.33 -1.67 -1.75", "Si 3.68 -3.37 -2.19", "Si -3.04 0.06 -2.69", "O -2.90 1.62 -2.28"]}}, "orbital_levels_from_the_vacuum_eV": {"about": "A thin slab's edges differ from a thick crystal's, and may be those of either face. An empty level within 1.2 eV of the vacuum is left out.", "r²SCAN+rVV10": {"clean_slab_over_the_whole_zone": {"highest_filled": -8.31, "lowest_empty": -1.59}, "free_adsorbate": {"highest_filled": -6.66}, "with_the_adsorbate_on_the_mesh": {"highest_filled": -6.91, "shares_of_those_on_the_adsorbate": [0.95]}}, "HSE06": {"clean_slab_over_the_whole_zone": {"highest_filled": -9.17, "lowest_empty": -1.4}, "free_adsorbate": {"highest_filled": -7.52}, "with_the_adsorbate_on_the_mesh": {"highest_filled": -7.76, "shares_of_those_on_the_adsorbate": [0.96]}}}, "runs_below": "They are those on the slab with its adsorbate, and any that ran out of memory. The references' had like inputs, and are left out with their warnings. The first steps were stopped after six on purpose, which the DFT code can call a failure.", "run_times": ["run in the DFT code that needed more memory, 3 runs: 47 to 133 s each on 8 vCPUs (AMD EPYC).", "relaxations with a learned potential, and not DFT (145 atoms): 62 s on one shared H100.", "search for poses with the learned potential PET-MAD-S 1.6.0 and D3 (145 atoms): 2,007 s on 16 vCPUs (AMD EPYC).", "r²SCAN+rVV10 first steps from several poses in the DFT code, 3 runs (145 atoms): 276 to 572 s each on 8 vCPUs (AMD EPYC).", "r²SCAN+rVV10 relaxation, 4 runs (145 atoms): 114 to 657 s each on 8 vCPUs (AMD EPYC).", "r²SCAN+rVV10 single point, 2 runs (145 atoms): 87 to 165 s each on 16 vCPUs (AMD EPYC).", "rev-vdW-DF2 and RPBE single points (145 atoms): 59 s on 8 vCPUs (AMD EPYC).", "HSE06 single point (145 atoms): 13 s on one H100.", "ωB97M-V single point (145 atoms): 26 s on one H200."]}